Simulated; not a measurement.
{"material": "amorphous SiO₂/largely crystalline HfO₂ with an oxide layer of Ca", "family": "dipole layers between amorphous silica and largely crystalline hafnia", "design": {"dopant": "Ca", "codopant": null, "share": 50}, "added_cations_1e14_per_cm2": {"Ca": 7.26}, "method": "Learned potentials made this structure. NEP89 quenched the two films, and PET-MAD relaxed them, and then, with every mass set to 25 u, melted the middle of the stack at 5000 K, held it at 3200 K for 4.5 ps, cooled it to 1400 K in 9 ps and then to 100 K, and relaxed it. r²SCAN at 500 eV (PAW, Γ point, dipole correction) then relaxed it for up to 12 steps, towards 0.12 eV/Å. Atoms tagged 0 stayed where the potentials put them, and those tagged 2 moved as one body. The undoped stacks' and crystalline oxides' values were calculated beforehand in the DFT code, with the same PAW files. A threshold shift is the vacuum step of a blank, which is the same stack with a layer of HfO₂, less this stack's.", "check_against_measurements": "This method missed its check: for six elements, differences between mean shifts were 0.32 V off, where 0.25 was allowed and predicting no change gives 0.44. That supports a large change's direction, and not its size. The other quantities are unchecked. No measured shift was compared for Ca.", "limits": "There is no silicon channel, gate metal or fixed charge, and the layer was put at the interface by hand. The potentials have no explicit long-range electrostatics. PET-MAD's energies favour large dipoles more than r²SCAN's do, so it probably exaggerates differences between layers. The slab's free faces can set its gap. The melt's height is fixed by an assumed volume for each oxide, which the added thickness mostly repeats.", "note": "This is one small glass. Its step scatters from glass to glass by 0.6 to 1.2 V, depending on the layer, so only the mean of many is a prediction. A state's shares are as the DFT code divides it among the atoms, and another division would give other shares.", "zero_of_the_shifts": "The blank only adds HfO₂ to HfO₂, which should shift nothing, yet its vacuum step lies 0.26 ± 0.05 V from that of the stack with no layer, for an unknown cause. So the zero of these shifts is unsure by about that much, and those from the blank were mostly more negative than the measured ones.", "threshold_shift_of_all_cells_V": {"mean": -0.842, "standard_error": 0.079, "cells": 128, "mean_from_the_stack_with_no_layer": -0.578}, "r2SCAN": {"vacuum_step_hafnia_less_silica_eV": -1.716, "slab_gap_eV": 3.581, "highest_filled_state_shares": {"O": 0.94, "Si": 0.03, "Hf": 0.0, "Ca": 0.03}, "lowest_empty_state_shares": {"O": 0.42, "Si": 0.0, "Hf": 0.58, "Ca": 0.0}, "threshold_shift_V": 0.014, "largest_force_left_eV_per_angstrom": 0.102, "dopants": {"Ca": {"effective_coordination_number": 4.67, "oxygen_bond_angstrom": 2.323, "share_of_its_oxygens_on_Si": 0.54, "share_of_its_oxygens_on_Hf": 0.54}}, "Si_O_Si_bridges": 43, "oxygens_on_one_Si": 11, "O_O_bonds": 0}, "structure_from_the_learned_potentials": {"cell_angstrom": [10.5, 10.5, 29.0], "elements": "O O O O O Si Si Si Si O Si Si O O O O O O O O Si Si O O Si Si O O O O Si O O Si Si O O Si O O Si Si Si Si O Si O O O O O O Si Si O O O Si O O O O O Si O O O O O Si O O Hf O Hf Hf Hf Hf O O O O O O O O O O O Hf O O O O O O O O O O O O O O Hf Hf Hf O O O O O Hf Hf Hf O O O O O Hf Hf Hf Hf Hf Hf O Hf O Hf Hf O O O O O Hf Hf O O Hf O O O O O Ca Ca O O Ca O Ca Ca Ca O Ca O Ca O", "tags": "0110100111100100111001010110001111000011111110111000011100000000001110012211112111212112212221211212122112122121212112121221222211221111212221121111111111111111", "positions_angstrom": [[1.5, 6.109, 8.783], [9.855, 2.07, 12.335], [9.946, 9.95, 12.111], [9.453, 1.032, 5.456], [10.288, 8.366, 14.228], [4.208, 8.184, 6.461], [9.647, 2.476, 6.251], [10.132, 4.776, 10.744], [0.547, 9.171, 13.05], [3.315, 9.491, 10.424], [7.398, 4.641, 9.728], [3.072, 6.487, 8.65], [7.533, 4.379, 8.152], [10.31, 4.686, 12.408], [8.498, 3.562, 5.838], [2.8, 2.696, 7.775], [2.204, 1.627, 10.054], [0.945, 3.938, 10.245], [3.808, 7.906, 12.299], [9.347, 2.106, 7.814], [7.524, 4.675, 6.566], [0.292, 3.191, 13.001], [7.769, 8.031, 7.895], [3.635, 3.65, 10.813], [6.704, 9.218, 7.925], [0.367, 7.159, 9.133], [5.209, 5.21, 12.204], [3.265, 4.152, 5.691], [8.193, 6.123, 6.181], [9.105, 8.671, 5.655], [2.15, 3.038, 10.863], [5.545, 2.622, 12.467], [9.178, 0.698, 9.98], [6.114, 1.078, 12.509], [9.963, 10.041, 5.967], [0.976, 9.902, 5.448], [5.645, 8.907, 6.74], [2.952, 1.328, 8.64], [5.269, 0.19, 11.424], [1.798, 2.892, 12.457], [6.86, 5.405, 15.687], [2.585, 8.112, 11.014], [9.184, 0.765, 11.611], [5.149, 3.832, 11.419], [10.017, 6.311, 10.261], [2.338, 2.895, 6.218], [7.65, 0.87, 12.109], [3.442, 6.835, 10.191], [7.168, 6.146, 10.083], [3.351, 7.867, 7.814], [0.69, 3.065, 6.086], [9.98, 10.101, 7.59], [4.397, 5.188, 6.329], [4.719, 10.136, 10.014], [5.845, 9.116, 9.376], [7.141, 5.57, 17.353], [5.934, 4.643, 6.126], [2.359, 10.478, 6.063], [3.961, 5.355, 7.897], [3.424, 9.337, 5.641], [2.252, 0.192, 7.695], [2.692, 1.472, 5.468], [4.458, 0.77, 8.903], [8.807, 7.499, 6.788], [10.143, 7.243, 7.651], [4.354, 6.725, 5.714], [1.238, 8.321, 9.815], [8.774, 4.011, 10.381], [6.172, 3.662, 10.193], [9.003, 0.622, 8.371], [7.481, 0.161, 7.941], [1.387, 8.053, 12.195], [3.943, 5.007, 23.123], [5.093, 3.256, 23.548], [8.495, 10.233, 17.534], [1.418, 1.601, 18.764], [8.763, 6.982, 17.203], [3.62, 10.2, 16.888], [10.343, 3.266, 23.552], [6.598, 3.034, 19.914], [2.356, 5.054, 17.864], [3.542, 2.425, 19.048], [2.651, 3.263, 23.499], [3.321, 3.339, 15.368], [5.414, 5.007, 21.734], [2.208, 8.675, 17.42], [9.028, 6.225, 19.036], [5.412, 8.509, 21.732], [10.34, 10.264, 23.547], [5.83, 8.549, 19.264], [7.898, 10.263, 23.497], [7.94, 8.513, 21.54], [5.414, 1.51, 21.729], [4.322, 10.068, 18.821], [2.648, 10.26, 23.494], [9.75, 8.696, 17.356], [1.572, 10.199, 13.767], [2.692, 1.515, 21.54], [7.099, 8.618, 17.71], [2.69, 8.514, 21.535], [10.293, 5.659, 16.851], [5.09, 10.259, 23.544], [5.088, 6.757, 23.547], [0.559, 3.136, 17.477], [7.157, 5.034, 19.286], [1.278, 10.265, 22.022], [8.444, 1.992, 19.618], [7.941, 5.011, 21.542], [10.339, 6.762, 23.548], [5.366, 5.892, 15.352], [7.896, 6.766, 23.498], [2.026, 5.886, 15.078], [6.532, 3.259, 22.022], [5.365, 1.415, 18.858], [1.282, 3.266, 22.024], [1.566, 10.285, 19.819], [6.556, 6.819, 19.964], [7.943, 1.515, 21.541], [6.588, 10.413, 19.883], [7.9, 3.263, 23.499], [1.756, 4.131, 15.984], [3.941, 8.508, 23.12], [9.191, 8.512, 23.125], [0.205, 5.01, 18.743], [6.528, 6.759, 22.023], [9.194, 5.012, 23.126], [2.647, 6.764, 23.49], [3.946, 1.509, 23.123], [1.98, 0.843, 17.025], [3.355, 4.408, 19.445], [6.529, 10.26, 22.022], [0.163, 8.514, 21.735], [1.285, 3.444, 19.885], [4.999, 1.215, 16.946], [1.314, 6.681, 19.795], [5.125, 4.79, 18.869], [9.195, 1.514, 23.126], [2.318, 8.402, 19.352], [0.164, 1.518, 21.736], [2.692, 5.009, 21.538], [1.277, 6.763, 22.019], [8.993, 3.772, 19.09], [7.38, 1.513, 18.002], [0.162, 5.013, 21.733], [0.23, 3.436, 14.601], [9.116, 0.529, 15.949], [10.302, 6.212, 14.29], [5.613, 7.145, 11.047], [7.204, 3.856, 15.375], [9.832, 0.842, 18.764], [3.779, 9.809, 13.438], [5.644, 0.605, 13.948], [3.632, 6.856, 16.673], [9.08, 2.769, 16.154], [0.601, 9.755, 15.826], [4.024, 8.933, 15.507], [5.329, 2.582, 15.072], [4.11, 7.533, 18.949], [3.809, 6.064, 13.662], [8.111, 6.419, 15.28]]}, "structure_after_r2SCAN": {"cell_angstrom": [10.5, 10.5, 29.0], "elements": "O O O O O Si Si Si Si O Si Si O O O O O O O O Si Si O O Si Si O O O O Si O O Si Si O O Si O O Si Si Si Si O Si O O O O O O Si Si O O O Si O O O O O Si O O O O O Si O O Hf O Hf Hf Hf Hf O O O O O O O O O O O Hf O O O O O O O O O O O O O O Hf Hf Hf O O O O O Hf Hf Hf O O O O O Hf Hf Hf Hf Hf Hf O Hf O Hf Hf O O O O O Hf Hf O O Hf O O O O O Ca Ca O O Ca O Ca Ca Ca O Ca O Ca O", "tags": "0110100111100100111001010110001111000011111110111000011100000000001110012211112111212112212221211212122112122121212112121221222211221111212221121111111111111111", "positions_angstrom": [[1.5, 6.109, 8.783], [9.838, 2.022, 12.288], [9.937, 9.893, 12.065], [9.453, 1.032, 5.456], [10.171, 8.282, 14.156], [4.208, 8.184, 6.461], [9.647, 2.476, 6.251], [10.155, 4.774, 10.737], [0.498, 9.101, 13.033], [3.328, 9.477, 10.434], [7.42, 4.614, 9.735], [3.072, 6.487, 8.65], [7.533, 4.379, 8.152], [10.27, 4.657, 12.407], [8.498, 3.562, 5.838], [2.8, 2.696, 7.775], [2.191, 1.618, 10.055], [1.002, 3.972, 10.272], [3.794, 7.871, 12.305], [9.347, 2.106, 7.814], [7.524, 4.675, 6.566], [0.231, 3.153, 12.986], [7.769, 8.031, 7.895], [3.663, 3.575, 10.863], [6.704, 9.218, 7.925], [0.372, 7.164, 9.13], [5.184, 5.177, 12.237], [3.265, 4.152, 5.691], [8.193, 6.123, 6.181], [9.105, 8.671, 5.655], [2.159, 3.014, 10.889], [5.577, 2.59, 12.513], [9.128, 0.678, 9.982], [6.097, 1.027, 12.543], [9.963, 10.041, 5.967], [0.976, 9.902, 5.448], [5.645, 8.907, 6.74], [2.952, 1.328, 8.64], [5.274, 0.193, 11.412], [1.762, 2.885, 12.481], [6.538, 5.398, 15.68], [2.586, 8.1, 11.005], [9.153, 0.71, 11.607], [5.177, 3.794, 11.457], [10.043, 6.312, 10.27], [2.338, 2.895, 6.218], [7.645, 0.784, 12.191], [3.442, 6.821, 10.194], [7.18, 6.105, 10.147], [3.351, 7.867, 7.814], [0.69, 3.065, 6.086], [9.98, 10.101, 7.59], [4.397, 5.188, 6.329], [4.724, 10.128, 10.011], [5.848, 9.108, 9.371], [6.77, 5.587, 17.346], [5.934, 4.643, 6.126], [2.359, 10.478, 6.063], [3.961, 5.355, 7.897], [3.424, 9.337, 5.641], [2.252, 0.192, 7.695], [2.692, 1.472, 5.468], [4.458, 0.77, 8.903], [8.807, 7.499, 6.788], [10.143, 7.243, 7.651], [4.354, 6.725, 5.714], [1.248, 8.322, 9.814], [8.821, 3.989, 10.334], [6.213, 3.628, 10.236], [9.003, 0.622, 8.371], [7.481, 0.161, 7.941], [1.396, 8.026, 12.194], [3.541, 5.005, 23.118], [4.691, 3.254, 23.543], [8.155, 10.236, 17.488], [1.061, 1.596, 18.773], [8.405, 6.99, 17.195], [3.266, 10.196, 16.886], [9.941, 3.263, 23.547], [6.218, 3.014, 19.902], [2.021, 5.044, 17.848], [3.163, 2.43, 19.048], [2.249, 3.261, 23.494], [3.082, 3.222, 15.387], [5.012, 5.005, 21.729], [1.855, 8.659, 17.395], [8.675, 6.215, 19.016], [5.01, 8.506, 21.727], [9.938, 10.262, 23.542], [5.478, 8.544, 19.273], [7.496, 10.261, 23.493], [7.538, 8.51, 21.535], [5.012, 1.508, 21.724], [3.961, 10.072, 18.8], [2.246, 10.258, 23.49], [9.404, 8.697, 17.29], [1.472, 10.134, 13.819], [2.29, 1.513, 21.535], [6.767, 8.614, 17.736], [2.288, 8.512, 21.53], [9.943, 5.666, 16.816], [4.688, 10.257, 23.54], [4.686, 6.755, 23.542], [0.233, 3.132, 17.461], [6.786, 5.025, 19.27], [0.876, 10.263, 22.017], [8.058, 1.971, 19.607], [7.539, 5.009, 21.538], [9.937, 6.759, 23.543], [5.033, 5.826, 15.324], [7.494, 6.764, 23.493], [1.799, 5.785, 15.047], [6.13, 3.257, 22.018], [4.983, 1.416, 18.846], [0.88, 3.264, 22.019], [1.178, 10.27, 19.809], [6.186, 6.805, 19.959], [7.541, 1.512, 21.536], [6.191, 10.414, 19.9], [7.498, 3.261, 23.494], [1.54, 4.053, 15.986], [3.539, 8.506, 23.116], [8.789, 8.51, 23.121], [-0.164, 4.99, 18.701], [6.126, 6.757, 22.018], [8.792, 5.009, 23.122], [2.245, 6.762, 23.486], [3.544, 1.507, 23.118], [1.61, 0.83, 17.042], [2.98, 4.425, 19.452], [6.127, 10.258, 22.017], [-0.239, 8.512, 21.731], [0.904, 3.448, 19.881], [4.626, 1.226, 16.939], [0.947, 6.664, 19.78], [4.756, 4.767, 18.875], [8.793, 1.512, 23.122], [1.94, 8.389, 19.329], [-0.238, 1.516, 21.731], [2.29, 5.007, 21.533], [0.875, 6.761, 22.014], [8.616, 3.744, 19.05], [7.005, 1.468, 17.998], [-0.24, 5.011, 21.729], [0.058, 3.36, 14.584], [8.798, 0.539, 15.917], [10.046, 6.141, 14.351], [5.626, 7.123, 11.11], [6.935, 3.853, 15.395], [9.457, 0.842, 18.745], [3.704, 9.735, 13.485], [5.566, 0.541, 13.962], [3.319, 6.852, 16.64], [8.819, 2.776, 16.122], [0.276, 9.752, 15.792], [3.808, 8.913, 15.573], [5.112, 2.521, 15.059], [3.746, 7.542, 18.959], [3.57, 5.961, 13.558], [7.767, 6.434, 15.27]]}, "run_times": ["melt and quench of 2 cells with the learned potential PET-MAD, 64 runs (160 atoms): 2,224 to 5,007 s each on 4 vCPUs (AMD EPYC, Intel Xeon).", "r²SCAN relaxation, 128 runs (160 atoms): 94 to 841 s each on 16 vCPUs (AMD EPYC, Intel Xeon).", "HSE06 single point, 4 runs (160 atoms): 440 to 697 s each on 16 vCPUs (AMD EPYC, Intel Xeon)."]}